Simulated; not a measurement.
{"property": "formation energy and charge levels of a defect in a 2D semiconductor or insulator", "host": "monolayer PdSe₂ (pentagonal)", "formula": "PdSe2", "defect": "an adatom of Cr", "symbol": "Cr_ad", "series": ["Adatoms on monolayer PdSe₂, with what is put in changing", "Monolayers with Cr as an adatom, with the host changing"], "method": "Plane-wave PAW DFT in our DFT code, on a free-standing monolayer that repeats only in its plane, with no symmetry and no vibrations. r²SCAN+rVV10 made 151 rough relaxations in a cell of 48 sites at one k-point, from different sites, remade bonds, random moves and net spins, and from the lowest neutral shapes among 120 relaxations in a learned potential. The search had no starts from the learned potential PET-MAD. In 3,051 other cases its starts gave a neutral form over 0.1 eV (4% of a typical gap) below the other first starts' in 1.0%, and such a form of another defect in 2.4%. That test covered only neutral states. r²SCAN+rVV10 relaxed the lowest few at each charge in the main cell of 72 sites at Γ, and HSE06, which has no dispersion here, relaxed the lowest few of those, and each charge's shape at the next. r²SCAN+rVV10 also tried HSE06's lowest. rev-vdW-DF2 relaxed only r²SCAN+rVV10's lowest, or failing that HSE06's. Each of these three functionals has its own lattice, which is held. Forces were brought under 0.025 eV/Å. The charges from −2 to +2 were tried. The screened hybrid is a single point on HSE06's structure. It is r²SCAN with a share of exact exchange that follows the sheet's calculated screening, from 7% at short range to 100% at long range. Spin–orbit coupling is only in the values that name it, which are single points with any moment along the normal. Each listed charge's lowest state in the main cell was tested by our DFT code's search for lower electronic states. A charged cell is corrected to a lone defect by our own form of the dielectric-slab correction (after Komsa and others, Phys. Rev. X 4, 031044), with r²SCAN+rVV10's static polarisabilities and the far atoms' potentials.", "lab_check_and_known_error": "This kind missed its lab check for levels, sites and ionisation energies, and passed it for the type of doping. The levels were measured by tunnelling in Mo and W dichalcogenides on substrates, while these sheets are free, and are themselves uncertain by 0.1 to 0.35 eV. With spin–orbit shifts added, HSE06's one-electron levels missed 21 measured depths by 0.30 eV on average (14% of the gap, against a mark of 10%), mostly by being shallower, and ordered 87% of clearly different pairs rightly. Its charge transition levels missed 12 by 0.29 eV (15%), the screened hybrid's by 0.27 (14%), and both ordered only 55% rightly. HSE06 had the measured type of doping in 24 of 26 cases, and the site, shape or spin in 10 of 14, some of them measured on thicker crystals, and two hosts' ionisation energies missed by 3% on average. Before doubtful measurements were set aside those were 25 of 29, 10 of 15 and, for three hosts, 6%. No formation energy was checked against a measurement. In r²SCAN+rVV10, and mostly in Mo and W dichalcogenides, a cell about twice as large moved formation energies and levels by 0.02 eV on average (under 1% of the mean energy or gap), though a shallow carrier's can move by 0.2. In that functional VASP repeated 49 formation energies to 0.02 eV on average (0.7% of their mean size), and 99 levels to under 0.01 eV (0.3% of the gap). In 59 cases from across this kind, a search with three times the starts found an HSE06 state that was over 0.1 eV lower (4% of a typical gap) at 10 of 195 charges, by up to 0.85 eV, though at none in a Mo or W dichalcogenide.", "definitions": "A defect counts as named while its guests stay near their sites and no other atom leaves its own by most of a bond. Other defects of the same atoms, such as swaps, weren't searched in full. Charge transition levels are thermodynamic, between the lowest shapes and spins found at each charge, and include the weakly screened energy of charging a sheet in vacuum. Of the band gaps, only the screened hybrid's and G₀W₀'s have that energy too, so a level just beyond another method's edge (a negative depth) can be inside a free sheet's gap. The screened hybrid's depths can be a few tenths of an eV too large, as its gap is mostly wider than G₀W₀'s and lacks spin–orbit coupling. A substrate or a dielectric would narrow the gap, and make donors and acceptors shallower. A carrier spreads over the cell if its mean weight on the outer half of the atoms is over 60% of that on all. A charge that is only such a carrier isn't counted, and a method that doesn't hold a charge has no value for its levels. A defect that is positive at mid-gap acts as a donor, and one that is negative as an acceptor, while a neutral one may still be a deep trap. There two charges are given where a level lies within 0.1 eV, and a neutral defect's spread carrier counts as given up. The screening length is 2π times the in-plane polarisability. One-electron levels are Kohn–Sham eigenvalues above that method's valence band, aligned by the far atoms with no charge correction. They're among the ten bands on either side of the last filled one, less those that spread over the cell. Without spin or spin–orbit coupling each holds two electrons. HSE06's solid reservoirs have r²SCAN+rVV10's cells, which are scaled to its own minimum unless they hold layers, chains or molecules. In a limit that is rich in one of the host's elements, the monolayer sets the other's, and no further compound is considered. A method in which the monolayer is unstable against its elements has no such limits. Heights count from the bent sheet, and nearest atoms are in Å from the defect's middle, with z along the normal. Moments are Hirshfeld's. A small v is a vacancy.", "notes": ["HSE06 suits metals poorly, so its formation energies that rest on metallic Pd are less sure, though the levels don't rest on that. In HSE06, r²SCAN+rVV10 and rev-vdW-DF2 that metal has a cohesion of about 3.0, 4.4 and 4.0 eV an atom.", "The functionals differ over magnetic metals, and HSE06 suits them least, so formation energies from metallic Cr are less sure, though the levels don't rest on that. In HSE06, r²SCAN+rVV10 and rev-vdW-DF2 that metal has 3.2, 2.4 and 0.7 μB, and a cohesion of 2.8, 3.7 and 4.3 eV an atom.", "Cr_ad(+1) is counted, in r²SCAN+rVV10 and the runs that start from it, with a net spin of 3 μB and another shape. There: One Se lies 0.96 Å outwards and 0.46 Å sideways from a site of Se, with 1 Cr at 2.33 Å and 2 Pd at 2.50 Å. One Se lies 0.97 Å outwards and 0.47 Å sideways from a site of Se, with 1 Cr at 2.33 Å and 2 Pd at 2.50 Å. One Cr lies 0.76 Å inwards and 0.92 Å sideways from a site of Se, with 4 Se at 2.33 (×2), 3.00 and 3.02 Å and 4 Pd at 2.76, 2.78 and 2.92 (×2) Å. Those two sites are 2.39 Å apart. The sheet bends by 0.5 Å across the cell.", "Cr_ad(-1) has another spin within 0.05 eV in HSE06, so its spin is undecided.", "Cr_ad(-1) has opposed moments in HSE06, which favours them, so it may be a broken-symmetry stand-in for the true spin state. Its largest moment is 3.6 μB there, and 3.4 in r²SCAN+rVV10.", "Cr_ad(-1) bends or strains the whole cell, so its energy depends on the cell's size.", "In HSE06 the level to the charge +2 lies well inside the valence band, and isn't listed.", "In HSE06 the level to the charge -2 lies well inside the conduction band, and isn't listed.", "In HSE06 the charge +1 is stable over less than 0.15 eV, which is within the method's error.", "In HSE06 the charge -1 is stable over less than 0.15 eV, which is within the method's error."], "host_values": {"lattice_constants_Å": {"HSE06": [5.681, 5.846], "r²SCAN+rVV10": [5.642, 5.846], "rev-vdW-DF2": [5.678, 5.882]}, "bonds_in_HSE06_Å": {"Se–Se": [2.37], "Pd–Se": [2.43, 2.44]}, "band_gap_eV": {"HSE06": 2.21, "screened hybrid": 2.8, "r²SCAN+rVV10": 1.61, "rev-vdW-DF2": 1.39, "r²SCAN+rVV10 with spin–orbit coupling": 1.6, "G₀W₀ from r²SCAN, on HSE06's structure": 2.54}, "valence_band_from_the_vacuum_eV": {"HSE06": -5.97, "screened hybrid": -6.3, "r²SCAN+rVV10": -5.61, "rev-vdW-DF2": -5.6, "r²SCAN+rVV10 with spin–orbit coupling": -5.61}, "static_screening_length_in_r²SCAN+rVV10_Å": 28.5, "formation_energy_eV_per_formula_unit": {"HSE06": -1.3, "r²SCAN+rVV10": -0.51, "rev-vdW-DF2": -0.38}}, "states": [{"charge": 1, "method": "HSE06", "net_spin_μB": 5, "structure": "One Cr lies 1.01 Å beyond the sheet's outer plane of atoms, in a hollow, with 3 Se at 2.64, 2.69 and 2.71 Å and 2 Pd at 2.80 and 2.84 Å. The sheet bends by 0.2 Å across the cell.", "largest_moments_μB": ["Cr 4.54", "Pd 0.08", "Pd 0.07", "Se 0.06"], "Bader_charges_e": ["Cr +0.81"], "charge_correction_eV": 0.73, "nearest_atoms": ["Cr 0.00 0.00 1.59", "Se -1.72 -1.76 0.63", "Se 2.24 1.08 0.57", "Se -0.56 -0.43 -1.03", "Pd 1.71 -1.15 -0.30", "Pd -1.16 1.84 -0.24", "Se -3.36 1.18 0.61", "Se 1.09 2.55 -0.90"], "next_states_found": [{"higher_by_eV": {"HSE06": 0.13}, "net_spin_μB": 3, "structure": "One Se lies 0.95 Å outwards and 0.49 Å sideways from a site of Se, with 1 Cr at 2.32 Å and 2 Pd at 2.50 Å. One Se lies 0.95 Å outwards and 0.50 Å sideways from a site of Se, with 1 Cr at 2.32 Å and 2 Pd at 2.49 Å. One Cr lies 0.74 Å inwards and 0.92 Å sideways from a site of Se, with 4 Se at 2.32 (×2), 3.04 and 3.06 Å and 4 Pd at 2.81 (×2), 2.91 and 2.94 Å. Those two sites are 2.38 Å apart. The sheet bends by 0.5 Å across the cell."}]}, {"charge": 0, "method": "HSE06", "net_spin_μB": 4, "structure": "One Se lies 0.96 Å outwards and 0.51 Å sideways from a site of Se, with 1 Cr at 2.37 Å and 2 Pd at 2.49 Å. One Se lies 0.96 Å outwards and 0.51 Å sideways from a site of Se, with 1 Cr at 2.37 Å and 2 Pd at 2.50 Å. One Cr lies 0.74 Å inwards and 0.93 Å sideways from a site of Se, with 4 Se at 2.37 (×2) and 2.96 (×2) Å and 4 Pd at 2.88 (×2) and 3.01 (×2) Å. Those two sites are 2.37 Å apart. The sheet bends by 0.7 Å across the cell.", "largest_moments_μB": ["Cr 3.78"], "Bader_charges_e": ["Se -0.48", "Se -0.48", "Cr +1.07"], "nearest_atoms": ["Se -1.02 -1.00 1.89", "Se 1.02 1.01 -1.89", "Cr 0.00 0.00 0.00", "Pd 0.17 2.95 -0.58", "Pd -0.17 -2.95 0.59", "Pd -2.84 -0.10 0.46", "Pd 2.84 0.10 -0.45", "Se 1.91 -2.16 -0.64", "Se -1.92 2.17 0.64", "Se 2.33 3.79 -1.29", "Se -2.33 -3.78 1.29", "Se 3.44 2.34 0.22", "Se -3.44 -2.33 -0.22"], "next_states_found": [{"higher_by_eV": {"HSE06": 0.16}, "net_spin_μB": 4, "structure": "One Cr lies 0.49 Å beyond the sheet's outer plane of atoms, in line with a site of Se on the sheet's far side along the normal, with 2 Se at 2.38 Å and 2 Pd at 2.73 and 2.86 Å. Of the host's atoms, these have drawn apart: Se–Se from 2.37 to 3.73 Å. The sheet bends by 0.5 Å across the cell."}, {"higher_by_eV": {"HSE06": 1.24}, "net_spin_μB": 4, "structure": "One Cr lies 0.83 Å beyond the sheet's outer plane of atoms, in a hollow, with 3 Se at 2.59, 2.61 and 2.63 Å and 2 Pd at 2.71 and 2.83 Å. The sheet bends by 0.3 Å across the cell. Its moments are opposed (a broken-symmetry state), so this isn't a true gap between multiplets."}]}, {"charge": -1, "method": "HSE06", "net_spin_μB": 3, "structure": "One Se lies 1.16 Å outwards and 0.61 Å sideways from a site of Se, with 1 Cr at 2.38 Å and 2 Pd at 2.48 Å. From it, that site's other neighbours are 1 Se at 4.71 Å. One Cr lies 0.24 Å inwards and 1.06 Å sideways from a site of Se, with 4 Se at 2.38 (×2), 2.51 and 3.09 Å and 4 Pd at 2.86, 2.92, 2.95 and 3.16 Å. Of the host's atoms, these have drawn apart: Se–Se from 2.37 to 2.95 Å. The sheet bends by 0.8 Å across the cell.", "largest_moments_μB": ["Cr 3.58", "Se -0.36", "Se -0.25", "Se -0.07", "Pd 0.06"], "Bader_charges_e": ["Se -0.47", "Cr +1.07"], "charge_correction_eV": 0.71, "nearest_atoms": ["Se 0.54 -0.64 2.17", "Cr -0.54 0.64 0.48", "Pd 2.29 0.35 0.73", "Pd -0.34 -2.50 0.78", "Se -1.44 1.36 -1.62", "Se 1.07 2.48 1.06", "Pd -3.36 0.58 -0.27", "Pd -0.68 3.43 -0.48", "Se -2.41 -1.66 -0.40", "Se 1.84 -3.35 1.41", "Se 2.92 -1.83 -0.07"], "next_states_found": [{"higher_by_eV": {"HSE06": 0.02}, "net_spin_μB": 5, "structure": "One Se lies 1.01 Å outwards and 0.58 Å sideways from a site of Se, with 1 Cr at 2.39 Å and 2 Pd at 2.49 and 2.51 Å. One Se lies 0.92 Å outwards and 0.44 Å sideways from a site of Se, with 1 Cr at 2.42 Å and 2 Pd at 2.49 and 2.55 Å. One Cr lies 0.45 Å inwards and 1.12 Å sideways from a site of Se, with 3 Se at 2.39, 2.42 and 2.66 Å and 4 Pd at 2.88, 2.92 (×2) and 3.21 Å. Those two sites are 2.37 Å apart. The sheet bends by 0.7 Å across the cell."}, {"higher_by_eV": {"HSE06": 0.12}, "net_spin_μB": 3, "structure": "One Se lies 1.06 Å outwards and 0.59 Å sideways from a site of Se, with 1 Cr at 2.36 Å and 2 Pd at 2.47 and 2.50 Å. From it, that site's other neighbours are 1 Se at 4.01 Å. One Cr lies 0.44 Å beyond the sheet's outer plane of atoms, with 3 Se at 2.35 (×2) and 2.43 Å and 3 Pd at 2.75, 2.99 and 3.08 Å. Of the host's atoms, these have drawn apart: Se–Se from 2.37 to 2.99 Å. The sheet bends by 0.6 Å across the cell."}]}], "lowest_neutral_shapes_of_the_search": [{"method": "r²SCAN+rVV10, roughly, in the small cell", "above_the_lowest_eV": 0.0, "net_spin_μB": 4, "structure": "One Se lies 0.97 Å outwards and 0.48 Å sideways from a site of Se, with 1 Cr at 2.36 Å and 2 Pd at 2.50 Å. One Se lies 0.98 Å outwards and 0.50 Å sideways from a site of Se, with 1 Cr at 2.36 Å and 2 Pd at 2.50 Å. One Cr lies 0.75 Å inwards and 0.92 Å sideways from a site of Se, with 4 Se at 2.36 (×2) and 2.96 (×2) Å and 4 Pd at 2.81, 2.83 and 3.01 (×2) Å. Those two sites are 2.39 Å apart. The sheet bends by 0.5 Å across the cell."}, {"method": "r²SCAN+rVV10, roughly, in the small cell", "above_the_lowest_eV": 0.04, "net_spin_μB": 4, "structure": "One Cr lies 0.29 Å beyond the sheet's outer plane of atoms, with 3 Se at 2.34 (×2) and 2.62 Å and 3 Pd at 2.67, 2.86 and 3.20 Å. Of the host's atoms, these have drawn apart: Se–Se from 2.39 to 3.88 Å. The sheet bends by 0.5 Å across the cell."}, {"method": "r²SCAN+rVV10, roughly, in the small cell", "above_the_lowest_eV": 0.1, "net_spin_μB": 4, "structure": "One Se lies 1.04 Å outwards and 0.74 Å sideways from a site of Se, with 1 Cr at 2.33 Å and 2 Pd at 2.47 and 2.56 Å. From it, that site's other neighbours are 1 Se at 3.88 Å. One Cr lies 0.33 Å beyond the sheet's outer plane of atoms, in a hollow, with 3 Se at 2.33, 2.37 and 2.60 Å and 2 Pd at 2.56 and 2.85 Å. The sheet bends by 0.5 Å across the cell."}, {"method": "r²SCAN+rVV10, roughly, in the small cell", "above_the_lowest_eV": 0.29, "net_spin_μB": 2, "structure": "One Cr lies 0.23 Å beyond the sheet's outer plane of atoms, in a hollow, with 3 Se at 2.33 (×2) and 2.37 Å and 3 Pd at 2.69, 2.84 and 3.10 Å. Of the host's atoms, these have drawn apart: Se–Se from 2.39 to 3.17 Å and Se–Se from 2.39 to 3.90 Å. The sheet bends by 0.5 Å across the cell."}], "run_times": ["r²SCAN+rVV10 single point in our DFT code (48 atoms): 26 s on 4 vCPUs (AMD EPYC).", "r²SCAN+rVV10 rough relaxations of the search, up to eight in turn, in our DFT code, 28 runs (49 atoms): 238 to 5,698 s each on 4 vCPUs (AMD EPYC 9755).", "relaxations with a learned potential, and not DFT (49 atoms): 12 s on one shared H100.", "r²SCAN+rVV10 single point in our DFT code, 7 runs (72 to 73 atoms): 30 to 199 s each on 16 vCPUs (AMD EPYC, AMD EPYC 9755).", "r²SCAN+rVV10 relaxation in our DFT code, 19 runs (73 atoms): 168 to 556 s each on 16 vCPUs (AMD EPYC 9755, Intel Xeon 6975P-C).", "HSE06 single point in our DFT code (72 atoms): 16 s on one H200.", "HSE06 relaxation in our DFT code, 21 runs (73 atoms): 17 to 37 s each on one H100.", "HSE06 search for a lower electronic state in our DFT code, 6 runs (73 atoms): 35 to 45 s each on one H100.", "r²SCAN+rVV10 search for a lower electronic state in our DFT code, 6 runs (73 atoms): 388 to 449 s each on 16 vCPUs (AMD EPYC 9755).", "screened hybrid single point in our DFT code (72 atoms): 26 s on one H200.", "screened hybrid single point with a search for a lower electronic state in our DFT code, 5 runs (73 atoms): 73 to 111 s each on one H100.", "rev-vdW-DF2 single point in our DFT code (72 atoms): 23 s on 16 vCPUs (AMD EPYC).", "rev-vdW-DF2 relaxation with a search for a lower electronic state in our DFT code, 5 runs (73 atoms): 307 to 400 s each on 16 vCPUs (AMD EPYC 9755).", "r²SCAN+rVV10 spin–orbit single point in our DFT code (72 atoms): 11 s on one H200.", "r²SCAN+rVV10 spin–orbit single point with a search for a lower electronic state in our DFT code, 5 runs (73 atoms): 26 to 46 s each on one H100."]}